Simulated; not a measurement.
{"formula": "Sn2P2Se6", "space_group": "P2_1/c", "property": "point defect", "of": {"defect": "Sb on Se's site", "site": ["Se", "4e", 0.2912, 0.6985, 0.9646]}, "method": {"name": "HSE06 supercell at one k-point, with the atoms held where r²SCAN+rVV10 left them after a search in PBEsol, and corrected for its size", "program": "VASP 6.6.1, with our DFT code for the band gap and the permittivities, and pydefect 0.10.1 for the correction"}, "notes": ["Charges from +3 to −1 were calculated, in a supercell of 60 atoms whose images lie 10.3 Å apart. There, at one mean-value k-point, away from Γ, VASP relaxed 20 defect structures with PBEsol, and then, with r²SCAN+rVV10, the best at each charge that the defect held. A relaxation stops, often at its first step in the second functional, once it is predicted to gain under 4 meV more in the first or 8 meV in the second, and that gain is counted. One that runs out of steps may have up to 50 meV left. The size correction (after Kumagai and Oba) uses a static permittivity of 29 to 60 by axis. Of three sites it is on the one that is lowest at a charge of −1, by 0.34 and 0.38 eV in PBEsol. Its other charges were started only there, and on another site its levels may differ.", "Only the nearest neighbours are listed, so longer bonds may be left out.", "The remaining notes are on the crystal's structure and ground state.", "The gap in r²SCAN+rVV10 is typically 20 to 30% too narrow, by our tests."], "caution": "Some of these results are doubtful; see the notes after them.", "values": {"host_band_gap_eV": 1.71, "stable_charges": [3, -1], "transition_levels": [{"charges": "+3/-1", "above_valence_band_eV": 0.62, "below_conduction_band_eV": 1.09}]}, "structure": {"cell": {"a": 6.852, "b": 7.673, "c": 11.909, "beta": 124.36}, "sites": [["Sn", "4e", 0.2482, 0.128, 0.2891], ["P", "4e", 0.1224, 0.6062, 0.0673], ["Se", "4e", 0.1048, 0.1881, 0.9412], ["Se", "4e", 0.2912, 0.6985, 0.9646], ["Se", "4e", 0.3783, 0.0065, 0.7669]], "relaxed_in": "r²SCAN+rVV10", "starting_structure": "a measured one from the Crystallography Open Database"}, "ground_state": {"method": "r²SCAN+rVV10", "program": "our DFT code", "energy_above_hull_meV_per_atom": 12, "magnetic_order": "none"}, "notes_on_the_results": {"notes": ["VASP then ran HSE06 on six of the defect's structures and on the perfect cell, with the atoms held. Those are the states that were stable in r²SCAN or might become so, and the hybrid hasn't tested any other charge. The valence-band top is the perfect cell's highest level, moved by r²SCAN's step from its k-point to the true top, and the gap of 1.7 eV is HSE06's by our DFT code. These values leave out spin–orbit coupling, which narrows the ground state's gap by 0.03 eV.", "As the Fermi level rises through the gap, the defect's charge goes from +3 to −1. (+3/−1) lies 0.62 eV above the valence-band top and 1.09 eV below the conduction-band bottom. It takes more than one electron at once (negative U), and there the charge +2 lies 0.36 eV higher, +1 lies 0.37 eV higher and 0 lies 0.12 eV higher.", "Counting from the valence-band top, the study from r²SCAN+rVV10's energies, in the same gap, has (+3/−1) at 0.56 eV.", "At a charge of −1, it has 1 P at 2.52 Å and 1 Sn at 3.06 Å, where Se had 1 P at 2.22 Å and 1 Sn at 2.90 Å, and lies 0.4 Å off the site. At a charge of +3, it has 4 Se at 2.69 to 3.22 Å, where Se had 1 P at 2.22 Å (of which 1 P is now 3.72 Å away), and lies 1.9 Å off the site, and one Sn atom has moved 0.9 Å away from the defect's site.", "Another form of this crystal is 2 meV per atom lower, so this one may be unstable to a distortion that this supercell can't hold."], "on_the_method": {"known_error": "Only two deep acceptors' levels were checked, which were 0.06 and 0.13 eV deeper than measured."}}, "run_times": {"this_property": ["Our DFT code, r²SCAN single point (20 atoms, 24 k-points): 20 s on 4 vCPUs (AMD EPYC).", "Our DFT code, r²SCAN single point (20 atoms, 72 k-points): 13 s on 16 vCPUs (AMD EPYC).", "Our DFT code, r²SCAN single point with band energies, 3 runs (20 atoms, 24 k-points): from 14 s (bands at 44 k-points) to 22 s (bands at 71 k-points) on 16 vCPUs (AMD EPYC), summing to 52 s.", "Our DFT code, HSE06 single point with band energies (20 atoms, 36 k-points, bands at 6 k-points): 5.8 min on 32 vCPUs (AMD EPYC).", "Our DFT code, r²SCAN single point with band energies (20 atoms, 36 k-points, bands at 4 k-points): 24 s on 4 vCPUs (AMD EPYC).", "Our DFT code, r²SCAN DFPT Γ-point phonons, permittivity and Born charges with their ground state (20 atoms, 36 k-points, further k-points of its own for the field's response): 3.4 min on 16 vCPUs (AMD EPYC).", "Our DFT code, r²SCAN DFPT Γ-point phonons with their ground state (20 atoms, 120 k-points): 3.2 min on 16 vCPUs (AMD EPYC).", "pydefect, finite-size charge corrections, 48 runs: 2 to 3 s each on 4 vCPUs, summing to 1.7 min.", "Its runs, timed or not, include those on the perfect crystal, and the semilocal search for the defect's structures."]}}